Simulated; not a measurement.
{"formula": "AgTaO3", "space_group": "P4/mbm", "property": "refractive index and optical absorption", "method": {"name": "r²SCAN by independent particles, moved to HSE06's gap, without excitons, local fields, phonons or spin–orbit coupling", "program": "dft", "known_error": "In our tests on 54 crystals with direct gaps over 1.2 eV, it missed the refractive index measured below the gap by 3% on average, while Abbe numbers were about a quarter too high, and absorption near the edge was often only half the measured."}, "notes": ["The onsets share the error of HSE06's gap. In our tests on 25 oxides of early transition metals to which it gave 2 to 4 eV, HSE06 missed the measured gap, mostly an edge of absorption, by 0.4 eV on average, and was usually too wide.", "The remaining notes are on the crystal's structure and ground state.", "r²SCAN puts Cu's and Ag's filled d levels too high, so such a compound's gap is typically 0.8 to 1.5 eV too narrow, and can close."], "caution": "Some of these results are doubtful; see the notes after them.", "values": {"refractive_index_at_long_wavelengths": 2.3, "electronic_permittivity": 5.27, "refractive_index_at_589_nm": 2.39, "birefringence_at_long_wavelengths": 0.009, "birefringence_at_589_nm": 0.004, "abbe_number": 17, "onset_of_direct_absorption_at_1_per_μm_eV": 3.2, "onset_above_band_gap_eV": 0.02, "onset_of_direct_absorption_at_10_per_μm_eV": 3.66, "direct_absorption_at_589_nm_per_μm": 0, "efficiency_of_an_ideal_solar_cell_0.5_μm_thick_by_direct_absorption_percent": 2.7}, "structure": {"cell": {"a": 5.537, "c": 3.963}, "sites": [["Ag", "2c", 0, 0.5, 0.5], ["Ta", "2a", 0, 0, 0], ["O", "2b", 0, 0, 0.5], ["O", "4g", 0.2044, 0.7044, 0]], "relaxed_in": "r²SCAN", "starting_structure": "a calculated one from the Open Quantum Materials Database"}, "ground_state": {"method": "r²SCAN", "program": "dft", "energy_above_hull_meV_per_atom": 2, "magnetic_order": "none"}, "notes_on_the_results": {"notes": ["Every transition is moved up by 1.10 eV, which makes the least direct gap 3.19 eV, as in HSE06. That is also its band gap.", "The transition across r²SCAN's least direct gap, at M, is weak: its Kane energy 2|p|²/m is 0.88 eV, as a mean over polarisations (1.3 across c and 0.00 along c). Several states lie at each end, and the Kane energy is summed over those at one end. The first transition at that point whose mean Kane energy is 1 eV or more lies 0.38 eV higher.", "Some polarisation reaches 1 per μm at 3.19 eV, and at 3.54 eV all of them do, a spread of 0.35 eV. By axis, it is first reached at 3.19 eV across c and 3.54 eV along c.", "Up to 10 eV, the mean ε₂, smoothed, has a peak of 5.9 at 6.0 eV.", "Sunlight (AM1.5G) offers 1.1 mA/cm² above the band gap of 3.19 eV, of which a film 500 nm thick on a mirror, with no reflection at its front, absorbs 1.0. With only the radiative loss of a perfect absorber with that gap, a film's efficiency would be 2.7%.", "Spin–orbit coupling, which is left out, narrows the least direct gap by 0.06 eV, and may move the onsets by as much."]}, "run_times": {"this_property": ["HSE06 single point with band energies (10 atoms, 64 k-points, bands at 5 k-points): 33 s on 16 vCPUs (AMD EPYC).", "r²SCAN single point with independent-particle optics, 2 runs (10 atoms, 175 k-points): 10 s (1 k-point for the optics, 25 empty bands) and 2.9 min (38 empty bands) on 4 vCPUs (AMD EPYC).", "Together these used 21 vCPU-minutes."]}}